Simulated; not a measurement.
{"material": "Ga on ZnS(110)", "family": "semiconductors under one contact", "design": {"semiconductor": "ZnS", "face": "(110)", "contact": "Ga"}, "name": "Ga on ZnS(110)", "semiconductor": "ZnS", "semiconductor_face": "(110)", "contact": "Ga", "contact_structure": "α-gallium", "contact_space_group": "Cmce", "spin": "none, so any magnetic order is left out", "terminating_element": null, "segregated_element": null, "method": "Periodic cells of alternating semiconductor and contact, each with two interfaces and its own orientation of the contact, which takes the strain. The learned potential PET-MAD chose each cell's endings and arrangement. Our DFT code then relaxed all but the semiconductor's middle in r²SCAN (PAW, 480 eV). A barrier joins r²SCAN's Fermi level to the bulk's HSE06 band edges through the electrostatic potential in that middle, with spin–orbit coupling in the valence edge. It and the interface energy are means of the cell's two interfaces. The interface energy is against the bulk semiconductor and the strained contact, whose strain energy is the learned potential's, at the chemical potentials given, which are in the middle of any range that is left free, and against the pure element for any added atoms. That with no reservoir has each cell at the potentials that favour it least, of those that the two crystals allow. A relaxation has settled once its forces are under 0.12 eV/Å and the next step promises under 0.03 eV, or once they are under 0.35 eV/Å and two steps have gained under 0.03 eV.", "check_against_measurements": {"summary": "The calculated electron barriers were compared with 84 published values, for cleanly laid metals and a few silicides on 16 semiconductors, and their difference between two semiconductors under one contact was 0.42 eV off (root mean square), or 0.38 eV without two partly finished cases. Diamond, SiC, GaN and ZnO were then set aside, as their barriers had been 0.6 to 1.2 eV off in separate checks of changing the contact, and on the other eleven it was 0.30 eV off, against 0.58 eV for predicting none, with barriers that were 0.16 eV too low on average, and nearly 0.4 eV on ZnS, ZnTe and CdTe. The difference between two contacts on one III–V crystal was worse than predicting none, and so was that between two nitrides or other such compounds on Si or Ge. On Ge, counting a later comparison, six of the seven contacts that were calculated under 0.35 eV measure 0.49 to 0.60. The ordered alloys, InAs, GaSb, AlSb, AlP, BP, BAs, BeTe, CdSe, the polar faces of CdS, compound contacts on any of these but Si and Ge, hole barriers, interface energies and the effect of changing the face are unchecked.", "properties": {"electron barrier": {"bar": "missed, with an error in a change of 0.42 eV, against a bar of 0.40 and 1.50 for predicting no change, once two partly finished cases are counted", "least_change_taken_as_resolved": "0.45 eV"}}, "failed": {"a barrier's change between two contacts on one III–V crystal": "an error in a change of 0.22 eV, against a bar of 0.40 and 0.17 for predicting no change", "a barrier's change between two nitrides or other such compounds on Si or Ge": "an error in a change of 0.36 eV, against a bar of 0.40 and 0.26 for predicting no change"}}, "notes": ["every interface is clean and at 0 K; the search lets the outer 3 to 4 Å of each crystal mix, which for a reactive metal can take up most or all of the contact, as that may be only 11 Å thick", "the search is short and can miss the lowest arrangement, and the barriers have no image lowering or band bending", "the k-mesh is shifted to leave out the zone's centre, so states at a band's very edge aren't sampled; a negative barrier means that the Fermi level lies in the band, and its size is rough", "VASP supplied the band edges' small steps from the k-mesh to the true extrema, and the spin–orbit shift"], "caution": "Some of these results are doubtful; see the notes after them.", "electron_barrier_eV": 1.0, "hole_barrier_eV": 2.36, "hse06_band_gap_eV": 3.36, "interface_energy_J_per_m2": 0.38, "interface_energy_with_no_reservoir_J_per_m2": 1.1, "values_are": "means over the cells", "cells_without_a_result": 0, "barrier_standard_error_eV": 0.08, "barrier_standard_error_is": "from the difference between a cell's two interfaces", "chemical_potentials_against_the_elements_eV": {"Zn": -0.98, "S": -0.98, "Ga": 0.0}, "cells": [{"contact_face": "(201)", "contact_strains_percent": [6.8, 0.3], "area_angstrom2": 41.1, "formula": "Ga24S28Zn23", "electron_barrier_eV": 0.82, "hole_barrier_eV": 2.54, "interface_energy_J_per_m2": 0.21, "rough_electron_barriers_at_the_semiconductors_upper_and_lower_faces_from_the_field_in_its_middle_eV": [1.02, 0.62], "k_mesh": [4, 4, 1], "largest_force_eV_per_angstrom": 0.086, "relaxation_settled": true, "thickest_mixed_layer_angstrom": 1.8, "contact_atoms": 24, "contact_atoms_over_3.6_angstrom_from_the_semiconductors": 15, "structure_from_the_learned_potential": {"lattice_angstrom": [[3.81, 5.388, 0.0], [-3.81, 5.388, 0.0], [-0.567, -3.87, 37.094]], "species": ["Ga", "Ga", "Ga", "Ga", "Ga", "Ga", "Ga", "S", "S", "S", "S", "Ga", "Zn", "S", "S", "Zn", "Zn", "Zn", "Zn", "S", "S", "S", "S", "Zn", "Zn", "S", "S", "Zn", "Zn", "S", "S", "Zn", "Zn", "S", "S", "Zn", "Zn", "S", "S", "Zn", "Zn", "S", "S", "Zn", "Zn", "S", "S", "Zn", "Zn", "S", "S", "Zn", "Zn", "Zn", "Zn", "S", "S", "S", "S", "Ga", "Ga", "Ga", "Ga", "Ga", "Ga", "Ga", "Ga", "Ga", "Ga", "Ga", "Ga", "Ga", "Ga", "Ga", "Ga"], "cartesian_positions_angstrom": [[1.859, 6.116, -19.468], [0.329, 5.428, -16.722], [1.894, 3.208, -17.342], [-0.06, 9.386, -15.489], [1.552, 7.443, -15.465], [-1.25, 7.044, -15.354], [-0.03, 10.713, -13.455], [1.894, 6.678, -13.214], [-1.9, 6.545, -13.205], [0.015, 9.384, -11.419], [-0.002, 4.064, -11.509], [2.007, 8.115, -11.452], [-1.989, 8.044, -11.449], [1.898, 6.74, -9.568], [-1.891, 6.731, -9.522], [-0.032, 5.328, -9.579], [0.032, 10.784, -9.507], [-1.91, 8.073, -7.61], [1.915, 8.104, -7.613], [-0.006, 9.431, -7.628], [0.01, 4.053, -7.63], [-1.904, 6.732, -5.718], [1.906, 6.739, -5.736], [-3.809, 5.39, -5.698], [0.001, 5.388, -5.7], [0.0, 9.429, -3.81], [0.0, 4.041, -3.81], [1.905, 2.694, -3.81], [1.905, 8.082, -3.81], [-1.905, 6.735, -1.905], [1.905, 6.735, -1.905], [0.0, 0.0, -1.905], [0.0, 5.388, -1.905], [0.0, 9.429, 0.0], [0.0, 4.041, 0.0], [-1.905, 8.082, 0.0], [-1.905, 2.694, 0.0], [-1.905, 6.735, 1.905], [1.905, 6.735, 1.905], [-3.81, 5.388, 1.905], [0.0, 5.388, 1.905], [0.0, 9.429, 3.81], [0.0, 4.041, 3.81], [1.905, 2.694, 3.81], [-1.905, 2.694, 3.81], [-1.908, 6.731, 5.721], [1.909, 6.741, 5.739], [-3.812, 5.378, 5.718], [0.003, 5.394, 5.695], [0.004, 4.052, 7.599], [-0.005, 9.418, 7.646], [-1.919, 8.082, 7.613], [1.918, 8.09, 7.642], [0.016, 5.362, 9.518], [-0.014, 10.732, 9.567], [-1.918, 6.708, 9.52], [1.919, 6.747, 9.582], [0.027, 4.049, 11.384], [-0.032, 9.284, 11.444], [-2.015, 7.87, 11.599], [2.003, 7.966, 11.662], [-2.42, 6.731, 13.749], [-0.024, 9.985, 13.866], [2.602, 7.119, 13.889], [1.218, 5.191, 14.944], [-1.203, 4.386, 14.677], [-1.051, 8.011, 15.328], [1.367, 7.731, 16.112], [-2.099, 5.162, 17.056], [2.812, 4.536, 16.994], [0.641, 5.594, 17.807], [-1.097, 2.931, 18.188], [2.547, 4.602, 19.667], [1.003, 6.981, 19.931], [-1.491, 7.358, 19.931]]}, "structure_relaxed_in_r2scan": {"lattice_angstrom": [[3.81, 5.388, 0.0], [-3.81, 5.388, 0.0], [-0.74, -3.98, 37.204]], "species": ["Ga", "Ga", "Ga", "Ga", "Ga", "Ga", "Ga", "S", "S", "S", "S", "Ga", "Zn", "S", "S", "Zn", "Zn", "Zn", "Zn", "S", "S", "S", "S", "Zn", "Zn", "S", "S", "Zn", "Zn", "S", "S", "Zn", "Zn", "S", "S", "Zn", "Zn", "S", "S", "Zn", "Zn", "S", "S", "Zn", "Zn", "S", "S", "Zn", "Zn", "S", "S", "Zn", "Zn", "Zn", "Zn", "S", "S", "S", "S", "Ga", "Ga", "Ga", "Ga", "Ga", "Ga", "Ga", "Ga", "Ga", "Ga", "Ga", "Ga", "Ga", "Ga", "Ga", "Ga"], "cartesian_positions_angstrom": [[1.931, 6.046, -19.707], [0.286, 5.488, -16.749], [1.788, 3.113, -17.407], [-0.06, 9.448, -15.521], [1.504, 7.434, -15.402], [-1.224, 7.143, -15.333], [-0.019, 10.722, -13.453], [1.853, 6.61, -13.147], [-1.905, 6.564, -13.205], [0.022, 9.374, -11.402], [-0.016, 4.043, -11.486], [1.997, 8.088, -11.446], [-1.982, 8.044, -11.457], [1.895, 6.726, -9.54], [-1.895, 6.726, -9.51], [-0.036, 5.32, -9.583], [0.03, 10.772, -9.512], [-1.91, 8.067, -7.615], [1.911, 8.093, -7.613], [-0.006, 9.426, -7.615], [0.008, 4.043, -7.62], [-1.904, 6.732, -5.709], [1.905, 6.735, -5.722], [-3.808, 5.386, -5.708], [-0.001, 5.383, -5.713], [0.0, 9.429, -3.81], [0.0, 4.041, -3.81], [1.905, 2.694, -3.81], [1.905, 8.082, -3.81], [-1.905, 6.735, -1.905], [1.905, 6.735, -1.905], [0.0, 0.0, -1.905], [0.0, 5.388, -1.905], [0.0, 9.429, 0.0], [0.0, 4.041, 0.0], [-1.905, 8.082, 0.0], [-1.905, 2.694, 0.0], [-1.905, 6.735, 1.905], [1.905, 6.735, 1.905], [-3.81, 5.388, 1.905], [0.0, 5.388, 1.905], [0.0, 9.429, 3.81], [0.0, 4.041, 3.81], [1.905, 2.694, 3.81], [-1.905, 2.694, 3.81], [-1.902, 6.73, 5.706], [1.913, 6.742, 5.724], [-3.808, 5.383, 5.72], [0.009, 5.396, 5.702], [0.018, 4.043, 7.585], [0.006, 9.414, 7.617], [-1.903, 8.074, 7.612], [1.927, 8.086, 7.642], [0.047, 5.346, 9.514], [0.004, 10.728, 9.546], [-1.89, 6.691, 9.493], [1.94, 6.742, 9.559], [0.076, 4.034, 11.369], [0.002, 9.269, 11.386], [-1.973, 7.86, 11.573], [2.03, 7.943, 11.658], [-2.293, 6.735, 13.743], [0.042, 10.008, 13.812], [2.777, 7.209, 13.906], [1.343, 5.348, 15.102], [-1.022, 4.501, 14.568], [-1.165, 8.205, 15.37], [1.34, 8.015, 15.95], [-1.986, 4.986, 17.304], [2.884, 4.532, 17.309], [0.563, 5.741, 17.681], [-1.163, 2.673, 18.17], [2.182, 4.58, 19.82], [0.808, 6.898, 19.985], [-1.714, 7.272, 19.949]]}}, {"contact_face": "(021)", "contact_strains_percent": [5.3, -1.5], "area_angstrom2": 82.1, "formula": "Ga53S52Zn45", "electron_barrier_eV": 1.0, "hole_barrier_eV": 2.36, "interface_energy_J_per_m2": 0.31, "rough_electron_barriers_at_the_semiconductors_upper_and_lower_faces_from_the_field_in_its_middle_eV": [0.93, 1.07], "k_mesh": [4, 2, 1], "largest_force_eV_per_angstrom": 0.064, "relaxation_settled": true, "thickest_mixed_layer_angstrom": 0.0, "contact_atoms": 53, "contact_atoms_over_3.6_angstrom_from_the_semiconductors": 37, "structure_from_the_learned_potential": {"lattice_angstrom": [[3.81, 5.388, 0.0], [-11.43, 5.388, 0.0], [-3.006, 2.861, 36.631]], "species": ["Ga", "Ga", "Ga", "Ga", "Ga", "Ga", "Ga", "Ga", "Ga", "Ga", "Ga", "Ga", "Ga", "Ga", "Ga", "Ga", "Ga", "Ga", "S", "S", "S", "S", "S", "S", "S", "Zn", "S", "Zn", "Zn", "Zn", "Zn", "Zn", "Zn", "Zn", "S", "S", "S", "S", "S", "S", "S", "S", "Zn", "Zn", "Zn", "Zn", "S", "S", "S", "S", "Zn", "Zn", "Zn", "Zn", "S", "S", "S", "S", "Zn", "Zn", "Zn", "Zn", "S", "S", "S", "S", "Zn", "Zn", "Zn", "Zn", "S", "S", "S", "S", "Zn", "Zn", "Zn", "Zn", "S", "S", "S", "S", "Zn", "Zn", "Zn", "Zn", "S", "S", "S", "S", "Zn", "Zn", "Zn", "Zn", "S", "S", "S", "S", "Zn", "Zn", "Zn", "Zn", "Zn", "Zn", "S", "Zn", "S", "Zn", "S", "S", "S", "S", "S", "Ga", "S", "Ga", "Zn", "Ga", "Ga", "Ga", "Ga", "Ga", "Ga", "Ga", "Ga", "Ga", "Ga", "Ga", "Ga", "Ga", "Ga", "Ga", "Ga", "Ga", "Ga", "Ga", "Ga", "Ga", "Ga", "Ga", "Ga", "Ga", "Ga", "Ga", "Ga", "Ga", "Ga", "Ga", "Ga", "Ga"], "cartesian_positions_angstrom": [[-0.283, 2.277, -15.099], [-7.714, 8.03, -15.088], [-3.49, 6.134, -14.75], [-5.4, 4.221, -14.976], [-4.998, 8.492, -15.281], [-1.318, 5.723, -16.204], [-2.726, 3.492, -15.298], [-7.655, 10.435, -13.98], [1.272, 4.299, -14.822], [-1.169, 7.211, -13.978], [-7.75, 4.845, -13.81], [-9.493, 6.721, -13.682], [-5.877, 6.626, -13.726], [-2.378, 1.319, -13.687], [-1.742, 7.941, -11.67], [-1.939, 2.577, -11.597], [-5.76, 7.869, -11.6], [-9.598, 7.953, -11.588], [-3.768, 4.089, -11.424], [-7.61, 3.888, -11.466], [-7.628, 9.401, -11.448], [-0.037, 3.995, -11.448], [-1.879, 6.753, -9.574], [-9.517, 6.734, -9.528], [-5.728, 6.724, -9.535], [-3.778, 5.369, -9.529], [-1.919, 1.34, -9.535], [-7.634, 5.338, -9.577], [-0.004, 5.324, -9.558], [-7.628, 10.767, -9.543], [-1.891, 8.097, -7.643], [-5.73, 8.093, -7.612], [-9.525, 8.093, -7.606], [-1.908, 2.694, -7.62], [-7.626, 4.035, -7.653], [-3.804, 4.056, -7.613], [-0.004, 4.039, -7.617], [-7.621, 9.441, -7.63], [-5.718, 6.731, -5.728], [-1.907, 6.748, -5.742], [-9.521, 6.732, -5.724], [-1.908, 1.346, -5.724], [-7.621, 5.376, -5.717], [-3.805, 5.391, -5.7], [-0.002, 0.002, -5.704], [-0.004, 5.388, -5.706], [-7.62, 4.041, -3.81], [-3.81, 4.041, -3.81], [-7.62, 9.429, -3.81], [0.0, 4.041, -3.81], [-5.715, 8.082, -3.81], [-5.715, 2.694, -3.81], [-9.525, 8.082, -3.81], [-1.905, 2.694, -3.81], [-5.715, 6.735, -1.905], [-1.905, 6.735, -1.905], [-9.525, 6.735, -1.905], [-1.905, 1.347, -1.905], [-7.62, 5.388, -1.905], [-3.81, 5.388, -1.905], [0.0, 0.0, -1.905], [0.0, 5.388, -1.905], [-7.62, 4.041, 0.0], [-3.81, 4.041, 0.0], [-7.62, 9.429, 0.0], [0.0, 4.041, 0.0], [-5.715, 8.082, 0.0], [-5.715, 2.694, 0.0], [-9.525, 8.082, 0.0], [-1.905, 2.694, 0.0], [-5.715, 6.735, 1.905], [-1.905, 6.735, 1.905], [-9.525, 6.735, 1.905], [-1.905, 1.347, 1.905], [-7.62, 5.388, 1.905], [-3.81, 5.388, 1.905], [0.0, 0.0, 1.905], [0.0, 5.388, 1.905], [-7.62, 4.041, 3.81], [-3.81, 4.041, 3.81], [-7.62, 9.429, 3.81], [0.0, 4.041, 3.81], [-5.715, 8.082, 3.81], [-5.715, 2.694, 3.81], [1.905, 2.694, 3.81], [-1.905, 2.694, 3.81], [-5.722, 6.725, 5.72], [-1.902, 6.738, 5.71], [-9.528, 6.743, 5.744], [-1.899, 1.352, 5.735], [-7.63, 5.382, 5.709], [-3.804, 5.384, 5.711], [0.0, -0.003, 5.715], [0.004, 5.391, 5.704], [-7.62, 9.435, 7.651], [0.011, 4.054, 7.621], [-3.801, 4.032, 7.62], [-7.641, 4.03, 7.619], [-1.89, 2.705, 7.632], [-9.531, 8.095, 7.639], [-1.904, 8.085, 7.603], [-5.725, 8.07, 7.615], [0.008, 5.395, 9.522], [-7.627, 10.774, 9.557], [-1.887, 1.37, 9.577], [-3.757, 5.35, 9.542], [-9.543, 6.762, 9.6], [-7.683, 5.343, 9.535], [-1.893, 6.735, 9.494], [-5.734, 6.657, 9.507], [0.023, 4.082, 11.418], [-7.611, 9.307, 11.423], [-3.716, 4.02, 11.46], [-1.822, 2.572, 11.684], [-7.739, 3.904, 11.372], [-9.607, 8.01, 11.649], [-1.864, 8.012, 11.435], [-5.726, 7.756, 11.594], [0.105, 5.266, 14.219], [-1.324, 1.381, 13.853], [-9.8, 6.899, 13.815], [-1.675, 6.96, 13.602], [-8.085, 4.933, 13.574], [-6.025, 6.457, 13.667], [-4.806, 4.114, 13.834], [2.322, 4.603, 15.571], [-7.15, 10.025, 13.787], [-3.72, 2.332, 15.582], [-3.578, 6.042, 14.956], [-1.062, 3.358, 15.589], [-9.534, 7.525, 16.261], [0.216, 5.488, 17.06], [-7.321, 3.242, 15.223], [-0.478, 1.152, 16.958], [-3.034, 4.458, 16.994], [-6.499, 8.086, 15.526], [-7.412, 5.948, 16.93], [-5.629, 3.88, 17.04], [-1.038, 1.899, 19.279], [-3.697, 7.012, 17.388], [-6.034, 10.253, 16.907], [0.191, 6.939, 19.383], [-6.24, 5.081, 19.229], [-9.147, 8.274, 18.861], [4.201, 4.549, 19.253], [-2.545, 4.071, 19.403], [-5.962, 7.722, 18.377], [0.164, 4.23, 19.355], [-2.156, 7.796, 19.229], [-8.758, 5.744, 19.393]]}, "structure_relaxed_in_r2scan": {"lattice_angstrom": [[3.81, 5.388, 0.0], [-11.43, 5.388, 0.0], [-2.802, 2.419, 36.885]], "species": ["Ga", "Ga", "Ga", "Ga", "Ga", "Ga", "Ga", "Ga", "Ga", "Ga", "Ga", "Ga", "Ga", "Ga", "Ga", "Ga", "Ga", "Ga", "S", "S", "S", "S", "S", "S", "S", "Zn", "S", "Zn", "Zn", "Zn", "Zn", "Zn", "Zn", "Zn", "S", "S", "S", "S", "S", "S", "S", "S", "Zn", "Zn", "Zn", "Zn", "S", "S", "S", "S", "Zn", "Zn", "Zn", "Zn", "S", "S", "S", "S", "Zn", "Zn", "Zn", "Zn", "S", "S", "S", "S", "Zn", "Zn", "Zn", "Zn", "S", "S", "S", "S", "Zn", "Zn", "Zn", "Zn", "S", "S", "S", "S", "Zn", "Zn", "Zn", "Zn", "S", "S", "S", "S", "Zn", "Zn", "Zn", "Zn", "S", "S", "S", "S", "Zn", "Zn", "Zn", "Zn", "Zn", "Zn", "S", "Zn", "S", "Zn", "S", "S", "S", "S", "S", "Ga", "S", "Ga", "Zn", "Ga", "Ga", "Ga", "Ga", "Ga", "Ga", "Ga", "Ga", "Ga", "Ga", "Ga", "Ga", "Ga", "Ga", "Ga", "Ga", "Ga", "Ga", "Ga", "Ga", "Ga", "Ga", "Ga", "Ga", "Ga", "Ga", "Ga", "Ga", "Ga", "Ga", "Ga", "Ga", "Ga"], "cartesian_positions_angstrom": [[-0.373, 2.331, -15.107], [-7.831, 8.043, -15.089], [-3.338, 5.695, -14.368], [-5.705, 3.988, -15.012], [-5.051, 8.603, -15.505], [-1.67, 6.501, -16.425], [-2.958, 3.303, -15.16], [-7.76, 10.427, -14.025], [0.759, 4.564, -14.692], [-1.122, 7.093, -13.848], [-7.807, 4.917, -13.79], [-9.58, 6.75, -13.758], [-5.719, 6.661, -13.912], [-2.315, 1.319, -13.553], [-1.7, 7.991, -11.624], [-1.896, 2.568, -11.497], [-5.731, 7.849, -11.71], [-9.582, 7.917, -11.609], [-3.7, 4.093, -11.372], [-7.559, 3.896, -11.459], [-7.63, 9.36, -11.463], [-0.015, 3.965, -11.387], [-1.842, 6.772, -9.554], [-9.498, 6.701, -9.538], [-5.702, 6.734, -9.574], [-3.755, 5.403, -9.512], [-1.887, 1.309, -9.478], [-7.592, 5.333, -9.594], [0.013, 5.319, -9.532], [-7.598, 10.715, -9.573], [-1.865, 8.111, -7.636], [-5.703, 8.082, -7.648], [-9.51, 8.064, -7.63], [-1.889, 2.695, -7.601], [-7.602, 4.039, -7.644], [-3.776, 4.069, -7.598], [0.018, 4.027, -7.592], [-7.608, 9.417, -7.628], [-5.708, 6.741, -5.729], [-1.889, 6.752, -5.727], [-9.514, 6.726, -5.715], [-1.895, 1.34, -5.704], [-7.608, 5.381, -5.727], [-3.795, 5.406, -5.7], [0.009, -0.008, -5.723], [0.007, 5.39, -5.709], [-7.62, 4.041, -3.81], [-3.81, 4.041, -3.81], [-7.62, 9.429, -3.81], [0.0, 4.041, -3.81], [-5.715, 8.082, -3.81], [-5.715, 2.694, -3.81], [-9.525, 8.082, -3.81], [-1.905, 2.694, -3.81], [-5.715, 6.735, -1.905], [-1.905, 6.735, -1.905], [-9.525, 6.735, -1.905], [-1.905, 1.347, -1.905], [-7.62, 5.388, -1.905], [-3.81, 5.388, -1.905], [0.0, 0.0, -1.905], [0.0, 5.388, -1.905], [-7.62, 4.041, 0.0], [-3.81, 4.041, 0.0], [-7.62, 9.429, 0.0], [0.0, 4.041, 0.0], [-5.715, 8.082, 0.0], [-5.715, 2.694, 0.0], [-9.525, 8.082, 0.0], [-1.905, 2.694, 0.0], [-5.715, 6.735, 1.905], [-1.905, 6.735, 1.905], [-9.525, 6.735, 1.905], [-1.905, 1.347, 1.905], [-7.62, 5.388, 1.905], [-3.81, 5.388, 1.905], [0.0, 0.0, 1.905], [0.0, 5.388, 1.905], [-7.62, 4.041, 3.81], [-3.81, 4.041, 3.81], [-7.62, 9.429, 3.81], [0.0, 4.041, 3.81], [-5.715, 8.082, 3.81], [-5.715, 2.694, 3.81], [1.905, 2.694, 3.81], [-1.905, 2.694, 3.81], [-5.731, 6.746, 5.718], [-1.914, 6.74, 5.703], [-9.532, 6.745, 5.722], [-1.919, 1.356, 5.719], [-7.632, 5.395, 5.704], [-3.821, 5.401, 5.701], [-0.013, 0.014, 5.706], [-0.01, 5.392, 5.712], [-7.648, 9.468, 7.628], [-0.02, 4.044, 7.616], [-3.838, 4.068, 7.604], [-7.644, 4.048, 7.606], [-1.939, 2.719, 7.616], [-9.544, 8.108, 7.618], [-1.913, 8.096, 7.599], [-5.752, 8.115, 7.606], [-0.025, 5.344, 9.557], [-7.677, 10.823, 9.536], [-1.971, 1.39, 9.537], [-3.832, 5.429, 9.503], [-9.572, 6.786, 9.551], [-7.703, 5.392, 9.509], [-1.904, 6.714, 9.458], [-5.792, 6.747, 9.508], [-0.066, 3.974, 11.455], [-7.705, 9.447, 11.414], [-3.854, 4.144, 11.398], [-2.059, 2.604, 11.626], [-7.718, 3.888, 11.291], [-9.577, 7.95, 11.67], [-1.87, 7.976, 11.397], [-5.823, 7.933, 11.568], [-0.227, 5.005, 13.924], [-2.163, 1.355, 13.733], [-9.265, 6.579, 13.66], [-1.637, 7.245, 13.69], [-7.58, 4.696, 13.55], [-6.228, 6.794, 13.686], [-4.868, 4.431, 13.802], [2.984, 4.409, 15.916], [-7.63, 10.717, 13.638], [-3.867, 2.238, 15.686], [-3.241, 5.917, 15.046], [-1.245, 3.176, 15.358], [-9.674, 7.523, 15.91], [0.847, 5.656, 17.19], [-7.652, 3.329, 15.625], [-0.408, 1.417, 17.092], [-2.912, 4.304, 17.1], [-6.35, 7.844, 15.914], [-7.346, 5.693, 17.008], [-5.547, 3.593, 17.317], [-0.917, 1.822, 19.505], [-3.472, 6.859, 17.53], [-6.015, 10.268, 17.071], [0.222, 6.912, 19.817], [-6.286, 4.986, 19.38], [-9.278, 8.465, 18.501], [4.451, 4.077, 19.42], [-2.479, 3.996, 19.522], [-5.8, 7.341, 18.502], [0.117, 4.352, 19.388], [-2.246, 7.744, 19.65], [-8.857, 6.059, 19.355]]}}, {"contact_face": "(111)", "contact_strains_percent": [4.8, -0.2], "area_angstrom2": 82.1, "formula": "Ga46S56Zn50", "electron_barrier_eV": 1.13, "hole_barrier_eV": 2.23, "interface_energy_J_per_m2": 0.4, "rough_electron_barriers_at_the_semiconductors_upper_and_lower_faces_from_the_field_in_its_middle_eV": [0.91, 1.35], "k_mesh": [4, 2, 1], "largest_force_eV_per_angstrom": 0.109, "relaxation_settled": true, "thickest_mixed_layer_angstrom": 0.1, "contact_atoms": 46, "contact_atoms_over_3.6_angstrom_from_the_semiconductors": 31, "structure_from_the_learned_potential": {"lattice_angstrom": [[-3.81, 5.388, 0.0], [-11.43, -5.388, 0.0], [4.947, 1.462, 36.886]], "species": ["Ga", "Ga", "Ga", "Ga", "Ga", "Ga", "Ga", "Ga", "Ga", "Ga", "Ga", "Ga", "Zn", "Ga", "S", "Ga", "Zn", "S", "S", "S", "S", "Zn", "S", "S", "Zn", "Zn", "S", "Zn", "Zn", "Zn", "Zn", "Zn", "S", "S", "S", "S", "S", "S", "S", "S", "Zn", "Zn", "Zn", "Zn", "S", "S", "S", "S", "Zn", "Zn", "Zn", "Zn", "S", "S", "S", "S", "Zn", "Zn", "Zn", "Zn", "S", "S", "S", "S", "Zn", "Zn", "Zn", "Zn", "S", "S", "S", "S", "Zn", "Zn", "Zn", "Zn", "S", "S", "S", "S", "Zn", "Zn", "Zn", "Zn", "S", "S", "S", "S", "Zn", "Zn", "Zn", "Zn", "S", "S", "S", "S", "Zn", "Zn", "Zn", "Zn", "Zn", "Zn", "S", "S", "Zn", "Zn", "S", "S", "S", "S", "Zn", "Zn", "Zn", "S", "S", "Zn", "S", "S", "Ga", "Ga", "S", "S", "Ga", "Ga", "Ga", "Ga", "Ga", "Ga", "Ga", "Ga", "Ga", "Ga", "Ga", "Ga", "Ga", "Ga", "Ga", "Ga", "Ga", "Ga", "Ga", "Ga", "Ga", "Ga", "Ga", "Ga", "Ga", "Ga", "Ga", "Ga", "Ga", "Ga"], "cartesian_positions_angstrom": [[-6.95, -2.986, -15.195], [-4.068, 1.239, -15.285], [-12.719, -3.28, -16.131], [-13.292, -1.262, -14.544], [-8.171, 2.902, -15.181], [-10.94, -0.317, -14.795], [-3.266, -0.646, -13.72], [-8.147, -1.074, -13.985], [-5.734, 2.492, -13.967], [-9.263, 1.16, -13.495], [-1.725, 1.511, -13.652], [-10.518, -4.519, -13.402], [-9.456, 2.545, -11.513], [-9.723, -3.0, -11.517], [-7.712, -1.624, -11.573], [-5.637, 2.718, -11.544], [-1.867, 2.778, -11.48], [-3.799, -1.293, -11.416], [-11.341, -1.332, -11.455], [-3.79, 4.115, -11.359], [-5.754, 1.347, -9.629], [-7.671, -0.097, -9.679], [-9.495, 1.328, -9.528], [-1.882, 1.397, -9.543], [-3.772, 0.088, -9.524], [-11.369, -0.062, -9.535], [-9.502, -4.086, -9.451], [-3.838, 5.379, -9.445], [-9.5, 2.679, -7.628], [-5.743, 2.693, -7.646], [-1.9, 2.697, -7.614], [-9.507, -2.673, -7.587], [-7.594, -1.349, -7.691], [-3.813, -1.318, -7.657], [-11.418, -1.353, -7.599], [-3.827, 4.015, -7.583], [-1.906, 1.346, -5.715], [-9.521, -4.046, -5.71], [-9.514, 1.347, -5.72], [-5.724, 1.347, -5.743], [-11.42, 0.003, -5.702], [-7.616, -0.019, -5.738], [-3.812, -0.0, -5.714], [-11.436, -5.388, -5.697], [-11.43, -1.347, -3.81], [-7.62, -1.347, -3.81], [-3.81, -1.347, -3.81], [-3.81, 4.041, -3.81], [-9.525, 2.694, -3.81], [-5.715, 2.694, -3.81], [-1.905, 2.694, -3.81], [-9.525, -2.694, -3.81], [-9.525, 1.347, -1.905], [-5.715, 1.347, -1.905], [-1.905, 1.347, -1.905], [-9.525, -4.041, -1.905], [-3.81, 0.0, -1.905], [-11.43, -5.388, -1.905], [-11.43, 0.0, -1.905], [-7.62, 0.0, -1.905], [-3.81, -1.347, 0.0], [-3.81, 4.041, 0.0], [-11.43, -1.347, 0.0], [-7.62, -1.347, 0.0], [-13.335, -2.694, 0.0], [-9.525, -2.694, 0.0], [-9.525, 2.694, 0.0], [-5.715, 2.694, 0.0], [-1.905, 1.347, 1.905], [-9.525, -4.041, 1.905], [-9.525, 1.347, 1.905], [-5.715, 1.347, 1.905], [-11.43, 0.0, 1.905], [-7.62, 0.0, 1.905], [-3.81, 0.0, 1.905], [-11.43, -5.388, 1.905], [-11.43, -1.347, 3.81], [-7.62, -1.347, 3.81], [-3.81, -1.347, 3.81], [-3.81, 4.041, 3.81], [-5.715, -2.694, 3.81], [-5.715, 2.694, 3.81], [-13.335, -2.694, 3.81], [-9.525, -2.694, 3.81], [-9.535, 1.343, 5.725], [-5.723, 1.345, 5.725], [-1.916, 1.343, 5.725], [-9.538, -4.044, 5.709], [-3.82, -0.006, 5.708], [-3.822, 5.379, 5.712], [-11.443, 0.0, 5.699], [-7.627, -0.002, 5.702], [-3.828, 4.042, 7.65], [-3.828, -1.352, 7.636], [-7.637, -1.345, 7.633], [-11.46, -1.342, 7.624], [-1.929, 2.682, 7.624], [-5.728, 2.693, 7.616], [-9.553, -2.684, 7.584], [-9.542, 2.688, 7.62], [-3.848, 5.373, 9.558], [-3.834, -0.01, 9.532], [-1.938, 1.337, 9.547], [-5.726, 1.354, 9.541], [-7.628, 0.018, 9.512], [-11.483, 0.02, 9.507], [-9.575, -4.035, 9.485], [-9.553, 1.334, 9.544], [-3.85, 4.042, 11.521], [-3.849, -1.36, 11.476], [-5.755, 2.667, 11.457], [-1.963, 2.622, 11.485], [-9.538, 2.628, 11.473], [-7.618, -1.362, 11.43], [-11.507, -1.345, 11.426], [-9.571, -2.682, 11.359], [-1.941, 1.311, 13.401], [-5.778, 1.241, 13.323], [-3.782, 5.398, 13.52], [-3.793, -0.161, 13.568], [-9.556, -3.932, 13.258], [-9.582, 1.156, 13.34], [-7.656, -0.286, 13.533], [-11.639, -0.114, 13.458], [-5.361, 2.853, 15.346], [-3.949, -1.541, 15.616], [-9.547, 2.015, 15.754], [-7.682, -1.652, 15.619], [-11.016, -6.415, 15.727], [-12.141, -0.982, 15.705], [-3.996, 0.824, 16.709], [-8.278, -4.045, 16.771], [-5.903, -0.83, 17.351], [-2.048, 2.463, 16.931], [-11.377, -4.365, 17.203], [-10.051, -2.071, 16.621], [-6.44, 1.898, 17.41], [-9.749, -2.747, 19.15], [-8.474, 0.236, 17.203], [-4.803, 3.977, 18.244], [-11.605, -1.022, 18.54], [-5.515, -2.248, 19.373], [-2.481, 0.682, 19.1], [-13.912, -1.866, 19.316], [-7.499, -4.065, 19.402], [-4.996, 0.436, 19.598], [-11.318, -4.721, 19.85], [-8.778, 0.404, 19.658], [-6.77, 2.527, 19.809], [-13.302, -3.358, 21.449], [-10.981, 0.737, 21.957], [-4.928, -1.287, 21.723]]}, "structure_relaxed_in_r2scan": {"lattice_angstrom": [[-3.81, 5.388, 0.0], [-11.43, -5.388, 0.0], [4.885, 1.392, 36.993]], "species": ["Ga", "Ga", "Ga", "Ga", "Ga", "Ga", "Ga", "Ga", "Ga", "Ga", "Ga", "Ga", "Zn", "Ga", "S", "Ga", "Zn", "S", "S", "S", "S", "Zn", "S", "S", "Zn", "Zn", "S", "Zn", "Zn", "Zn", "Zn", "Zn", "S", "S", "S", "S", "S", "S", "S", "S", "Zn", "Zn", "Zn", "Zn", "S", "S", "S", "S", "Zn", "Zn", "Zn", "Zn", "S", "S", "S", "S", "Zn", "Zn", "Zn", "Zn", "S", "S", "S", "S", "Zn", "Zn", "Zn", "Zn", "S", "S", "S", "S", "Zn", "Zn", "Zn", "Zn", "S", "S", "S", "S", "Zn", "Zn", "Zn", "Zn", "S", "S", "S", "S", "Zn", "Zn", "Zn", "Zn", "S", "S", "S", "S", "Zn", "Zn", "Zn", "Zn", "Zn", "Zn", "S", "S", "Zn", "Zn", "S", "S", "S", "S", "Zn", "Zn", "Zn", "S", "S", "Zn", "S", "S", "Ga", "Ga", "S", "S", "Ga", "Ga", "Ga", "Ga", "Ga", "Ga", "Ga", "Ga", "Ga", "Ga", "Ga", "Ga", "Ga", "Ga", "Ga", "Ga", "Ga", "Ga", "Ga", "Ga", "Ga", "Ga", "Ga", "Ga", "Ga", "Ga", "Ga", "Ga", "Ga", "Ga"], "cartesian_positions_angstrom": [[-6.956, -2.847, -15.204], [-4.458, 0.87, -15.428], [-13.038, -3.207, -16.176], [-13.206, -1.279, -14.368], [-8.182, 3.159, -15.234], [-10.962, -0.082, -14.967], [-3.231, -0.49, -13.646], [-8.332, -1.141, -13.968], [-5.796, 2.471, -14.038], [-9.141, 1.276, -13.594], [-1.598, 1.461, -13.632], [-10.456, -4.518, -13.299], [-9.467, 2.547, -11.545], [-9.652, -2.983, -11.468], [-7.702, -1.58, -11.514], [-5.638, 2.662, -11.589], [-1.826, 2.756, -11.468], [-3.792, -1.297, -11.43], [-11.307, -1.353, -11.406], [-3.785, 4.059, -11.358], [-5.755, 1.338, -9.614], [-7.665, -0.096, -9.66], [-9.49, 1.334, -9.533], [-1.871, 1.372, -9.528], [-3.773, 0.072, -9.542], [-11.355, -0.072, -9.519], [-9.493, -4.115, -9.419], [-3.828, 5.343, -9.466], [-9.505, 2.684, -7.643], [-5.738, 2.689, -7.657], [-1.893, 2.688, -7.62], [-9.502, -2.682, -7.584], [-7.596, -1.345, -7.662], [-3.813, -1.322, -7.654], [-11.413, -1.36, -7.577], [-3.819, 4.005, -7.572], [-1.905, 1.343, -5.706], [-9.519, -4.049, -5.696], [-9.513, 1.354, -5.719], [-5.72, 1.348, -5.735], [-11.418, 0.008, -5.706], [-7.616, -0.01, -5.739], [-3.809, -0.001, -5.726], [-11.433, -5.388, -5.708], [-11.43, -1.347, -3.81], [-7.62, -1.347, -3.81], [-3.81, -1.347, -3.81], [-3.81, 4.041, -3.81], [-9.525, 2.694, -3.81], [-5.715, 2.694, -3.81], [-1.905, 2.694, -3.81], [-9.525, -2.694, -3.81], [-9.525, 1.347, -1.905], [-5.715, 1.347, -1.905], [-1.905, 1.347, -1.905], [-9.525, -4.041, -1.905], [-3.81, 0.0, -1.905], [-11.43, -5.388, -1.905], [-11.43, 0.0, -1.905], [-7.62, 0.0, -1.905], [-3.81, -1.347, 0.0], [-3.81, 4.041, 0.0], [-11.43, -1.347, 0.0], [-7.62, -1.347, 0.0], [-13.335, -2.694, 0.0], [-9.525, -2.694, 0.0], [-9.525, 2.694, 0.0], [-5.715, 2.694, 0.0], [-1.905, 1.347, 1.905], [-9.525, -4.041, 1.905], [-9.525, 1.347, 1.905], [-5.715, 1.347, 1.905], [-11.43, 0.0, 1.905], [-7.62, 0.0, 1.905], [-3.81, 0.0, 1.905], [-11.43, -5.388, 1.905], [-11.43, -1.347, 3.81], [-7.62, -1.347, 3.81], [-3.81, -1.347, 3.81], [-3.81, 4.041, 3.81], [-5.715, -2.694, 3.81], [-5.715, 2.694, 3.81], [-13.335, -2.694, 3.81], [-9.525, -2.694, 3.81], [-9.53, 1.352, 5.722], [-5.718, 1.352, 5.72], [-1.911, 1.348, 5.717], [-9.532, -4.039, 5.703], [-3.815, -0.0, 5.714], [-3.817, 5.388, 5.712], [-11.436, 0.006, 5.704], [-7.623, 0.006, 5.707], [-3.817, 4.048, 7.625], [-3.82, -1.342, 7.63], [-7.628, -1.333, 7.621], [-11.445, -1.331, 7.614], [-1.915, 2.697, 7.616], [-5.72, 2.704, 7.618], [-9.541, -2.672, 7.58], [-9.535, 2.703, 7.623], [-3.83, 5.388, 9.536], [-3.82, 0.005, 9.536], [-1.92, 1.351, 9.52], [-5.713, 1.372, 9.536], [-7.614, 0.037, 9.508], [-11.46, 0.033, 9.507], [-9.555, -4.023, 9.466], [-9.536, 1.358, 9.539], [-3.819, 4.055, 11.465], [-3.826, -1.342, 11.461], [-5.73, 2.683, 11.472], [-1.931, 2.641, 11.463], [-9.523, 2.661, 11.475], [-7.61, -1.337, 11.405], [-11.474, -1.325, 11.407], [-9.548, -2.672, 11.345], [-1.898, 1.325, 13.352], [-5.754, 1.257, 13.333], [-3.745, 5.438, 13.444], [-3.767, -0.138, 13.56], [-9.52, -3.923, 13.233], [-9.556, 1.214, 13.344], [-7.641, -0.26, 13.525], [-11.589, -0.118, 13.462], [-5.325, 2.667, 15.473], [-3.781, -1.492, 15.623], [-9.437, 2.119, 15.706], [-7.666, -1.602, 15.604], [-10.984, -6.537, 15.526], [-12.145, -0.924, 15.722], [-3.735, 0.612, 17.069], [-8.182, -4.014, 16.828], [-5.897, -0.93, 17.373], [-1.969, 2.439, 16.918], [-11.174, -4.335, 16.924], [-9.997, -2.004, 16.641], [-6.099, 1.787, 17.695], [-9.906, -2.862, 19.235], [-8.369, 0.346, 17.191], [-4.564, 3.976, 17.892], [-11.573, -1.016, 18.627], [-5.756, -2.211, 19.521], [-2.466, -0.028, 19.546], [-13.852, -1.848, 19.327], [-7.584, -4.024, 19.432], [-4.953, 0.48, 19.713], [-11.358, -4.926, 19.572], [-8.849, 0.522, 19.679], [-7.058, 2.637, 19.867], [-13.732, -3.332, 21.354], [-11.03, 0.601, 22.024], [-5.568, -1.201, 21.945]]}}, {"contact_face": "(001)", "contact_strains_percent": [0.3, -3.5], "area_angstrom2": 82.1, "formula": "Ga65S62Zn55", "electron_barrier_eV": 1.07, "hole_barrier_eV": 2.29, "interface_energy_J_per_m2": 0.61, "k_mesh": [4, 4, 1], "largest_force_eV_per_angstrom": 0.042, "relaxation_settled": true, "thickest_mixed_layer_angstrom": 1.9, "contact_atoms": 65, "contact_atoms_over_3.6_angstrom_from_the_semiconductors": 43, "structure_from_the_learned_potential": {"lattice_angstrom": [[-7.62, 0.0, 0.0], [-3.81, -10.776, 0.0], [-3.179, -4.415, 43.85]], "species": ["Ga", "Ga", "Ga", "Ga", "Ga", "Ga", "Ga", "Ga", "Ga", "Ga", "Ga", "Ga", "S", "S", "Ga", "Ga", "S", "S", "S", "Ga", "S", "Zn", "Zn", "Zn", "Zn", "Zn", "S", "S", "Zn", "S", "S", "S", "S", "S", "S", "Zn", "Zn", "Zn", "Zn", "Zn", "Zn", "Zn", "Zn", "S", "S", "S", "S", "S", "S", "S", "S", "Zn", "Zn", "Zn", "Zn", "S", "S", "S", "S", "Zn", "Zn", "Zn", "Zn", "S", "S", "S", "S", "Zn", "Zn", "Zn", "Zn", "S", "S", "S", "S", "Zn", "Zn", "Zn", "Zn", "S", "S", "S", "S", "Zn", "Zn", "Zn", "Zn", "S", "S", "S", "S", "Zn", "Zn", "Zn", "Zn", "S", "S", "S", "S", "Zn", "Zn", "Zn", "Zn", "S", "S", "S", "S", "Zn", "Zn", "Zn", "Zn", "Zn", "Zn", "Zn", "Zn", "S", "S", "S", "S", "S", "Zn", "S", "S", "Zn", "Zn", "S", "Zn", "Ga", "Zn", "S", "S", "S", "Ga", "Ga", "Ga", "Ga", "S", "Ga", "Ga", "Ga", "Ga", "Ga", "Ga", "Ga", "Ga", "Ga", "Ga", "Ga", "Ga", "Ga", "Ga", "Ga", "Ga", "Ga", "Ga", "Ga", "Ga", "Ga", "Ga", "Ga", "Ga", "Ga", "Ga", "Ga", "Ga", "Ga", "Ga", "Ga", "Ga", "Ga", "Ga", "Ga", "Ga", "Ga", "Ga", "Ga", "Ga", "Ga", "Ga", "Ga", "Ga", "Ga"], "cartesian_positions_angstrom": [[-4.782, -6.484, -18.089], [-8.226, -4.022, -17.486], [-6.725, -10.168, -17.412], [-8.664, -7.302, -16.888], [-4.232, -3.242, -16.723], [-4.396, -9.146, -17.064], [-6.525, -1.509, -16.838], [-9.482, -9.659, -16.573], [-6.116, -4.943, -16.648], [-3.185, -6.041, -16.1], [-4.102, -0.913, -15.797], [-1.961, -3.118, -15.538], [-7.075, -6.66, -15.194], [-8.114, -1.332, -15.141], [-4.986, -7.836, -14.964], [-3.935, -5.584, -13.546], [-1.946, -4.171, -13.361], [-5.633, -4.014, -13.399], [-9.572, -9.401, -13.436], [-3.891, -0.024, -13.523], [-5.723, -9.406, -13.243], [-7.617, -0.036, -13.268], [-7.51, -5.354, -13.265], [-1.906, -2.705, -11.479], [-5.664, -2.739, -11.467], [-9.525, -8.126, -11.491], [-3.789, -1.293, -11.503], [-7.595, -1.409, -11.412], [-5.744, -8.055, -11.346], [-7.645, -6.732, -11.41], [-3.807, -6.727, -11.46], [-1.915, -4.021, -9.555], [-5.705, -4.034, -9.533], [-9.528, -9.427, -9.556], [-5.697, -9.435, -9.499], [-7.607, -0.027, -9.518], [-7.625, -5.367, -9.509], [-3.807, -5.372, -9.52], [-3.806, 0.019, -9.531], [-1.907, -2.688, -7.62], [-9.52, -8.085, -7.626], [-5.712, -2.694, -7.611], [-5.712, -8.073, -7.595], [-7.62, -6.728, -7.623], [-3.803, -6.733, -7.634], [-3.812, -1.338, -7.642], [-7.617, -1.351, -7.613], [-9.523, -9.428, -5.725], [-5.714, -9.432, -5.713], [-5.711, -4.044, -5.718], [-1.908, -4.038, -5.726], [-7.621, -5.385, -5.701], [-3.807, -5.391, -5.706], [-3.81, -0.003, -5.709], [0.003, 0.001, -5.7], [-7.62, -6.735, -3.81], [-3.81, -6.735, -3.81], [-3.81, -1.347, -3.81], [-7.62, -1.347, -3.81], [-5.715, -2.694, -3.81], [-1.905, -2.694, -3.81], [-5.715, -8.082, -3.81], [-9.525, -8.082, -3.81], [-5.715, -4.041, -1.905], [-1.905, -4.041, -1.905], [-5.715, -9.429, -1.905], [-9.525, -9.429, -1.905], [-3.81, 0.0, -1.905], [0.0, 0.0, -1.905], [-3.81, -5.388, -1.905], [-7.62, -5.388, -1.905], [-3.81, -1.347, 0.0], [-7.62, -1.347, 0.0], [-3.81, -6.735, 0.0], [-7.62, -6.735, 0.0], [-5.715, -8.082, 0.0], [-9.525, -8.082, 0.0], [-1.905, -2.694, 0.0], [-5.715, -2.694, 0.0], [-5.715, -9.429, 1.905], [-9.525, -9.429, 1.905], [-1.905, -4.041, 1.905], [-5.715, -4.041, 1.905], [-3.81, -5.388, 1.905], [-7.62, -5.388, 1.905], [0.0, 0.0, 1.905], [-3.81, 0.0, 1.905], [-3.81, -6.735, 3.81], [-7.62, -6.735, 3.81], [-7.62, -1.347, 3.81], [-3.81, -1.347, 3.81], [-1.905, -2.694, 3.81], [-5.715, -2.694, 3.81], [-9.525, -8.082, 3.81], [-5.715, -8.082, 3.81], [-1.904, -4.043, 5.726], [-5.718, -4.046, 5.712], [-9.524, -9.435, 5.719], [-5.717, -9.422, 5.737], [-0.006, 0.001, 5.701], [-3.805, 0.001, 5.697], [-7.621, -5.397, 5.714], [-3.81, -5.391, 5.705], [-3.81, -1.348, 7.614], [-3.81, -6.746, 7.619], [-7.625, -1.334, 7.63], [-7.621, -6.735, 7.649], [-5.722, -2.686, 7.592], [-9.522, -8.081, 7.605], [-1.902, -2.703, 7.626], [-5.718, -8.087, 7.65], [-3.806, 0.038, 9.469], [-3.812, -5.435, 9.53], [-7.625, 0.051, 9.502], [-7.627, -5.406, 9.56], [-5.71, -4.087, 9.47], [-9.518, -9.391, 9.546], [-1.916, -4.057, 9.551], [-5.724, -9.397, 9.603], [-3.838, -1.354, 11.368], [-5.722, -2.759, 11.33], [-7.574, -1.368, 11.366], [-3.881, -6.772, 11.456], [-9.54, -8.004, 11.423], [-1.884, -2.667, 11.416], [-7.596, -6.693, 11.55], [-5.777, -8.259, 11.707], [-3.797, 0.066, 13.227], [-3.753, -5.398, 13.31], [-9.514, -9.398, 13.304], [-1.868, -4.01, 13.347], [-5.679, -3.996, 13.328], [-7.621, -5.449, 13.614], [-7.404, -0.368, 13.554], [-5.488, -9.655, 13.807], [-5.928, -1.985, 14.69], [-3.584, -6.709, 15.238], [-3.374, -1.132, 15.383], [-9.405, -8.298, 15.611], [-7.589, -6.595, 15.796], [-2.018, -3.158, 15.692], [-5.56, -7.922, 15.632], [-1.425, 0.389, 16.372], [-7.325, -3.412, 16.612], [-3.316, -4.931, 17.01], [-10.264, -9.925, 17.358], [-5.423, -1.661, 17.133], [-5.922, -5.336, 17.415], [-3.825, 0.359, 17.606], [-8.7, -6.002, 18.12], [-5.454, -8.337, 18.29], [-0.373, -1.327, 18.081], [-7.825, -3.758, 19.346], [-4.176, -5.924, 19.431], [-7.749, -8.538, 19.629], [-7.627, 0.602, 19.92], [-4.069, -2.209, 19.132], [-2.597, -3.989, 20.097], [-6.654, -6.154, 20.037], [-10.247, -7.97, 19.13], [-2.364, -0.32, 19.628], [-6.209, -1.661, 20.382], [-6.438, -3.976, 21.698], [-10.209, -5.965, 22.422], [-6.292, -8.16, 22.159], [-6.382, 0.41, 22.271], [-2.472, -1.723, 21.872], [-4.026, -3.851, 22.311], [-7.732, -6.081, 22.596], [-3.859, -8.047, 21.569], [-3.974, 0.499, 21.591], [-7.717, -1.81, 22.63], [-7.656, -3.935, 24.245], [-3.789, -6.268, 24.929], [-7.69, -8.311, 24.557], [-7.878, 0.406, 24.638], [-3.93, -2.013, 24.11], [-2.486, -4.094, 24.845], [-6.299, -6.136, 25.041], [-10.111, -8.301, 23.949], [-2.554, 0.349, 23.796], [-6.336, -1.67, 24.939]]}, "structure_relaxed_in_r2scan": {"lattice_angstrom": [[-7.62, 0.0, 0.0], [-3.81, -10.776, 0.0], [-3.206, -4.586, 43.844]], "species": ["Ga", "Ga", "Ga", "Ga", "Ga", "Ga", "Ga", "Ga", "Ga", "Ga", "Ga", "Ga", "S", "S", "Ga", "Ga", "S", "S", "S", "Ga", "S", "Zn", "Zn", "Zn", "Zn", "Zn", "S", "S", "Zn", "S", "S", "S", "S", "S", "S", "Zn", "Zn", "Zn", "Zn", "Zn", "Zn", "Zn", "Zn", "S", "S", "S", "S", "S", "S", "S", "S", "Zn", "Zn", "Zn", "Zn", "S", "S", "S", "S", "Zn", "Zn", "Zn", "Zn", "S", "S", "S", "S", "Zn", "Zn", "Zn", "Zn", "S", "S", "S", "S", "Zn", "Zn", "Zn", "Zn", "S", "S", "S", "S", "Zn", "Zn", "Zn", "Zn", "S", "S", "S", "S", "Zn", "Zn", "Zn", "Zn", "S", "S", "S", "S", "Zn", "Zn", "Zn", "Zn", "S", "S", "S", "S", "Zn", "Zn", "Zn", "Zn", "Zn", "Zn", "Zn", "Zn", "S", "S", "S", "S", "S", "Zn", "S", "S", "Zn", "Zn", "S", "Zn", "Ga", "Zn", "S", "S", "S", "Ga", "Ga", "Ga", "Ga", "S", "Ga", "Ga", "Ga", "Ga", "Ga", "Ga", "Ga", "Ga", "Ga", "Ga", "Ga", "Ga", "Ga", "Ga", "Ga", "Ga", "Ga", "Ga", "Ga", "Ga", "Ga", "Ga", "Ga", "Ga", "Ga", "Ga", "Ga", "Ga", "Ga", "Ga", "Ga", "Ga", "Ga", "Ga", "Ga", "Ga", "Ga", "Ga", "Ga", "Ga", "Ga", "Ga", "Ga", "Ga", "Ga"], "cartesian_positions_angstrom": [[-4.752, -6.507, -18.13], [-8.156, -3.97, -17.504], [-6.69, -10.063, -17.456], [-8.733, -7.276, -16.894], [-4.325, -3.172, -16.605], [-4.402, -9.075, -17.063], [-6.526, -1.513, -16.733], [-9.486, -9.676, -16.727], [-6.108, -5.03, -16.703], [-3.175, -5.814, -16.168], [-4.03, -0.831, -15.837], [-1.96, -3.193, -15.556], [-7.111, -6.685, -15.211], [-8.198, -1.31, -15.139], [-5.008, -7.847, -14.941], [-3.914, -5.623, -13.579], [-1.93, -4.183, -13.337], [-5.621, -4.041, -13.382], [-9.6, -9.418, -13.399], [-3.907, 0.0, -13.532], [-5.748, -9.421, -13.217], [-7.64, -0.058, -13.267], [-7.51, -5.372, -13.281], [-1.898, -2.709, -11.487], [-5.656, -2.757, -11.475], [-9.533, -8.139, -11.481], [-3.788, -1.306, -11.519], [-7.588, -1.421, -11.395], [-5.738, -8.064, -11.338], [-7.645, -6.748, -11.404], [-3.808, -6.736, -11.45], [-1.916, -4.026, -9.546], [-5.707, -4.043, -9.523], [-9.526, -9.439, -9.535], [-5.695, -9.45, -9.486], [-7.602, -0.036, -9.52], [-7.628, -5.375, -9.524], [-3.807, -5.379, -9.532], [-3.806, 0.007, -9.555], [-1.908, -2.692, -7.627], [-9.518, -8.088, -7.629], [-5.71, -2.699, -7.618], [-5.713, -8.079, -7.6], [-7.618, -6.732, -7.621], [-3.803, -6.74, -7.632], [-3.811, -1.344, -7.644], [-7.616, -1.359, -7.604], [-9.522, -9.429, -5.718], [-5.715, -9.434, -5.707], [-5.71, -4.045, -5.714], [-1.906, -4.041, -5.72], [-7.62, -5.386, -5.714], [-3.806, -5.392, -5.72], [-3.811, -0.005, -5.724], [0.003, 0.002, -5.712], [-7.62, -6.735, -3.81], [-3.81, -6.735, -3.81], [-3.81, -1.347, -3.81], [-7.62, -1.347, -3.81], [-5.715, -2.694, -3.81], [-1.905, -2.694, -3.81], [-5.715, -8.082, -3.81], [-9.525, -8.082, -3.81], [-5.715, -4.041, -1.905], [-1.905, -4.041, -1.905], [-5.715, -9.429, -1.905], [-9.525, -9.429, -1.905], [-3.81, 0.0, -1.905], [0.0, 0.0, -1.905], [-3.81, -5.388, -1.905], [-7.62, -5.388, -1.905], [-3.81, -1.347, 0.0], [-7.62, -1.347, 0.0], [-3.81, -6.735, 0.0], [-7.62, -6.735, 0.0], [-5.715, -8.082, 0.0], [-9.525, -8.082, 0.0], [-1.905, -2.694, 0.0], [-5.715, -2.694, 0.0], [-5.715, -9.429, 1.905], [-9.525, -9.429, 1.905], [-1.905, -4.041, 1.905], [-5.715, -4.041, 1.905], [-3.81, -5.388, 1.905], [-7.62, -5.388, 1.905], [0.0, 0.0, 1.905], [-3.81, 0.0, 1.905], [-3.81, -6.735, 3.81], [-7.62, -6.735, 3.81], [-7.62, -1.347, 3.81], [-3.81, -1.347, 3.81], [-1.905, -2.694, 3.81], [-5.715, -2.694, 3.81], [-9.525, -8.082, 3.81], [-5.715, -8.082, 3.81], [-1.9, -4.043, 5.722], [-5.713, -4.046, 5.708], [-9.518, -9.436, 5.713], [-5.713, -9.422, 5.73], [-0.002, 0.004, 5.711], [-3.8, -0.0, 5.714], [-7.617, -5.398, 5.73], [-3.806, -5.39, 5.717], [-3.799, -1.349, 7.622], [-3.799, -6.758, 7.608], [-7.614, -1.334, 7.622], [-7.616, -6.743, 7.647], [-5.713, -2.684, 7.599], [-9.513, -8.093, 7.617], [-1.89, -2.7, 7.632], [-5.713, -8.092, 7.661], [-3.791, 0.032, 9.504], [-3.786, -5.434, 9.518], [-7.618, 0.049, 9.514], [-7.613, -5.423, 9.581], [-5.696, -4.108, 9.45], [-9.504, -9.399, 9.551], [-1.896, -4.062, 9.539], [-5.713, -9.396, 9.602], [-3.845, -1.388, 11.375], [-5.72, -2.798, 11.326], [-7.571, -1.402, 11.338], [-3.809, -6.746, 11.442], [-9.49, -8.022, 11.453], [-1.887, -2.684, 11.425], [-7.559, -6.699, 11.564], [-5.682, -8.204, 11.69], [-3.85, -0.094, 13.348], [-3.74, -5.39, 13.316], [-9.501, -9.427, 13.327], [-1.85, -4.013, 13.36], [-5.672, -4.005, 13.331], [-7.599, -5.466, 13.656], [-7.415, -0.372, 13.514], [-5.538, -9.701, 13.673], [-5.884, -1.956, 14.656], [-3.648, -6.737, 15.229], [-3.435, -1.236, 15.562], [-9.447, -8.287, 15.568], [-7.595, -6.646, 15.842], [-2.04, -3.251, 15.742], [-5.602, -8.013, 15.526], [-1.436, 0.321, 16.328], [-7.324, -3.258, 16.608], [-3.424, -5.028, 17.003], [-10.32, -9.84, 17.36], [-5.496, -1.536, 17.196], [-6.013, -5.18, 17.465], [-3.88, 0.524, 17.54], [-8.71, -6.009, 18.12], [-5.482, -8.257, 18.224], [-0.366, -1.246, 18.124], [-7.739, -3.84, 19.333], [-4.212, -5.888, 19.488], [-7.834, -8.497, 19.63], [-7.595, 0.676, 19.91], [-3.94, -2.009, 19.077], [-2.583, -3.946, 19.876], [-6.677, -6.21, 20.015], [-10.294, -7.886, 19.076], [-2.359, -0.074, 19.555], [-6.142, -1.567, 20.407], [-6.412, -3.958, 21.634], [-10.215, -5.968, 22.601], [-6.231, -8.156, 22.302], [-6.366, 0.453, 22.264], [-2.476, -1.735, 21.747], [-3.956, -3.901, 22.133], [-7.732, -6.111, 22.596], [-3.868, -7.957, 21.522], [-3.964, 0.523, 21.552], [-7.728, -1.815, 22.595], [-7.645, -3.959, 24.214], [-3.761, -6.368, 25.083], [-7.716, -8.369, 24.652], [-7.902, 0.332, 24.568], [-3.939, -2.141, 24.02], [-2.506, -4.199, 24.778], [-6.311, -6.184, 25.079], [-10.09, -8.304, 23.904], [-2.616, 0.296, 23.77], [-6.347, -1.714, 24.956]]}}], "notes_on_the_results": {"notes": ["in cells 1, 2, 3 and 4 the two interfaces together are rich in the semiconductor's anions, as the search could choose among a face's endings and add atoms; a real contact with fewer to draw on could have another barrier", "in 2 of its 4 cells the two crystals have mixed, so the interface isn't abrupt: the barrier there is that of the mixed layer found, and not of the contact's own crystal and face, and the interface energy includes the heat of that reaction, as far as this thin cell and short search let it go", "the search could add or remove atoms at the chemical potentials given, as if from a reservoir, and the interface energy includes what that gained; had the two crystals been their only source, with pure elements left over, the same cells would give 1.10 J/m², or less if those elements reacted in turn", "in cells 1, 2 and 3 the thin contact has sheared, changed its structure or lost its order, as most atoms in its middle have left its crystal's sites, and the interface energy includes what that gained", "the calculated gap is 0.2 to 0.4 eV narrower than the measured one"]}, "run_times": ["structure search with the learned potential PET-MAD, 6 runs (75 to 182 atoms): 364 to 895 s each on 16 vCPUs (AMD EPYC, Intel Xeon).", "r²SCAN relaxation in our DFT code, 4 runs (75 to 182 atoms): 56 to 433 s each on 16 vCPUs (AMD EPYC).", "r²SCAN single point in our DFT code (75 atoms): 175 s on 16 vCPUs (Intel Xeon).", "r²SCAN single point in our DFT code, 2 runs (150 to 152 atoms): 128 to 131 s each on 16 vCPUs (AMD EPYC).", "r²SCAN single point in our DFT code (182 atoms): 237 s on 60 vCPUs (Intel Xeon)."]}